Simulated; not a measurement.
{"formula": "Pb2Y2O7", "space_group": "Fd-3m", "property": "spin–orbit splittings at the band edges", "method": {"name": "r²SCAN with spin–orbit coupling", "program": "dft", "known_error": "In our tests on 11 semiconductors with no atom heavier than tellurium, r²SCAN's split-off energies were typically 5% under the measured ones (in Carrier and Wei, arXiv:cond-mat/0403409), while its gaps are usually too narrow, and its spin splittings have had only one test against measurement (Sakano et al., arXiv:1205.3005)."}, "notes": ["The bands, and so the gap, were made self-consistent with spin–orbit coupling, with no atom moved.", "The crystal has an inversion, which with time reversal keeps every level twofold, so no band's spins are split.", "The remaining notes are on the crystal's structure and ground state.", "The gap in r²SCAN is typically 20 to 30% too narrow, by our tests."], "structure": {"origin_choice": 2, "cell": {"a": 10.664}, "sites": [["Pb", "16c", 0, 0, 0], ["Y", "16d", 0.5, 0.5, 0.5], ["O", "8b", 0.375, 0.375, 0.375], ["O", "48f", 0.3477, 0.125, 0.125]], "relaxed_in": "r²SCAN", "starting_structure": "a calculated one from the Materials Project"}, "values": {"r²SCAN_gap_without_the_coupling_eV": 1.52, "r²SCAN_gap_with_the_coupling_eV": 1.49, "valence_top_at": "Γ", "conduction_bottom_at": "Γ", "valence_split_off_energy_eV": 0.059, "valence_spin_splitting_meV": 0, "valence_spin_splitting_coefficient_α_eV_Å": 0, "conduction_spin_splitting_meV": 0, "conduction_spin_splitting_coefficient_α_eV_Å": 0}, "ground_state": {"method": "r²SCAN", "program": "dft", "energy_above_hull_meV_per_atom": 0, "magnetic_order": "none"}, "notes_on_the_results": {"notes": ["Without the coupling, the valence edge at Γ is a threefold level. With it, the edge there is twofold, counting spins, and a fourfold level lies 59 meV lower, which is the split-off energy. The coupling has the reverse of its sign in p orbitals, so papers often give this energy a minus sign.", "Without the coupling, the conduction edge isn't a threefold level that lies clear of the other bands, so it gets no split-off energy."]}, "run_times": {"this_property": ["r²SCAN+SOC single point with band energies (22 atoms, 3×3×3 k-mesh, with a search for the band edges over many further k-points): 13 s on 16 vCPUs (Intel Xeon)."]}}